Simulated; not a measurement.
{"formula": "CuMgMn3O8", "space_group": "C2/m", "property": "band gap", "method": {"name": "HSE06, without phonons or spin–orbit coupling", "program": "dft", "known_error": "In our tests on 44 magnetic insulators of 3d metals, HSE06 missed the measured gap, mostly an edge of absorption, by 0.7 eV on average, and was usually too wide."}, "notes": ["The least direct gap is taken within one spin.", "Excitations within a partly filled d shell can absorb light far below this gap.", "Coordinates of k are in the reciprocal axes of the conventional cell.", "The remaining notes are on the crystal's structure and ground state.", "r²SCAN binds monovalent Cu in oxides too weakly against divalent Cu and the metal, by about 0.1 eV for each Cu atom in our test against measurement. So it makes Cu₂O unstable against CuO and Cu, though the real one is stable.", "r²SCAN+U can choose the wrong magnetic order, or give one to a crystal that really has none."], "caution": "The crystal's structure or ground state is in some doubt; see the notes after the results.", "values": {"band_gap_eV": 2.54, "gap_type": "indirect", "valence_top_at": "Γ", "conduction_bottom_at": "zone-boundary point k = (1, 0, 0)", "least_direct_gap_eV": 3.05, "least_direct_gap_at": "zone-boundary point k = (0, 0, 0.5)", "sizes_of_the_largest_moments_within_atomic_spheres_μB": {"Mn": 2.72, "Cu": 0.76}}, "structure": {"cell": {"a": 10.184, "b": 5.673, "c": 5.915, "beta": 123.35}, "sites": [["Cu", "2a", 0, 0, 0], ["Mg", "2d", 0, 0.5, 0.5], ["Mn", "2b", 0, 0.5, 0], ["Mn", "4e", 0.25, 0.25, 0], ["O", "4i", 0.2628, 0, 0.2215], ["O", "4i", 0.2721, 0, 0.8034], ["O", "8j", 0.0245, 0.2605, 0.8001]], "relaxed_in": "r²SCAN+U (U = 1.7 eV on Mn)", "starting_structure": "a calculated one from the Materials Project"}, "ground_state": {"method": "r²SCAN+U", "program": "dft", "energy_above_hull_meV_per_atom": 64, "band_gap_eV": 0.6, "magnetic_order": "ferrimagnetic", "kind_of_order_is_decided_in_this_method": false}, "notes_on_the_results": {"notes": ["Both edges belong to the majority spin.", "The remaining notes are on the crystal's structure and ground state.", "The crystal's relaxation began in space group R-3m with 13 atoms in the primitive cell, and didn't keep that symmetry.", "The magnetic order is undecided, since the order that was lowest in rougher runs has no final run on this structure.", "The pattern of the opposed spins is in doubt, since the order that was lowest in rougher runs seems to lack a change of structure by which the ground state gained."]}, "run_times": {"this_property": ["HSE06 single point with band energies (13 atoms, 48 k-points, bands at 5 k-points, spin-polarised): 40 s on 16 vCPUs (AMD EPYC)."]}}